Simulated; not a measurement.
{"formula": "LaPt2Sb2", "space_group": "P4/nmm", "property": "optical response and colour of a metal", "method": {"name": "r²SCAN", "program": "dft", "known_error": "In our tests on 21 metals, its reflectance near 633 nm missed the measured one by 4 percentage points in the median, but by 19 to 28 in copper, TiN and AuAl₂, and in an earlier test by 38 in VN."}, "notes": ["The spectrum is that of independent particles, without local fields or spin–orbit coupling. The free electrons' damping isn't calculated, but taken as 0.1 eV. The transitions between bands are smeared by 0.1 eV, and their lifetimes, which would smooth peaks and dips, are left out.", "A reflectance is a flat surface's at normal incidence, and the colour is that of its mirror reflection in daylight. They and ε are means over polarisations. The film is free-standing and has that mean ε, and the sunlight is AM1.5G. The sphere is far smaller than the wavelength, and a value for a range is a mean over photon energy.", "r²SCAN misplaces the f levels of La, so the transitions from or to them are unreliable.", "The lowest plasmon is taken as the first energy at which ε₁ rises through zero with an ε₂ under 2, or under 5 if that zero is sharp. The strongest peak of energy loss can lie far higher. Over 8 eV ε₁ often grazes zero, so the plasmon can be many eV wide, and another zero could have counted. Its energy hasn't been tested against measurement."], "caution": "The crystal's structure or ground state is in some doubt; see the notes after the results.", "values": {"unscreened_plasma_energy_of_free_electrons_eV": 3.92, "least_unscreened_plasma_energy_over_polarisations_eV": 2.8, "polarisation_of_plasmon_and_onset": "across c", "lowest_plasmon_eV": 14.4, "interband_onset_eV": null, "reflectance_percent": {"450 nm": 47, "550 nm": 51, "633 nm": 50, "650 nm": 50}, "permittivity_at_633_nm": {"ε1": 2.4, "ε2": 18}, "interband_ε2": {"0.5 eV": 57, "0.75 eV": 47, "1 eV": 27, "1.25 eV": 18, "1.5 eV": 17, "2 eV": 18, "3 eV": 11, "5 eV": 7.6}, "colour_CIELAB": {"L*": 76, "a*": -2, "b*": 3, "C*": 4}, "sunlight_absorbed_by_an_opaque_piece_percent": 45, "daylight_through_a_10_nm_film_percent": 26, "width_of_hyperbolic_range_eV": 0.0, "absorption_of_a_small_sphere_in_water_um2_per_um3": {"400 to 700 nm": 17, "700 to 1350 nm": 7.0}, "mean_interband_ε2_from_800_to_2500_nm": 32}, "structure": {"origin_choice": 2, "cell": {"a": 4.72, "c": 10.341}, "sites": [["La", "2c", 0.25, 0.25, 0.2374], ["Pt", "2a", 0.75, 0.25, 0], ["Pt", "2c", 0.25, 0.25, 0.6221], ["Sb", "2b", 0.75, 0.25, 0.5], ["Sb", "2c", 0.25, 0.25, 0.8739]], "relaxed_in": "r²SCAN", "starting_structure": "a calculated one from the Alexandria database"}, "ground_state": {"method": "r²SCAN", "program": "dft", "energy_above_hull_meV_per_atom": 23, "magnetic_order": "none"}, "notes_on_the_results": {"notes": ["The free electrons' plasma energy is 3.92 eV (4.4 across c and 2.8 along c). The plasmon is given for light polarised across c, where the crystal conducts best. That polarisation's ε₁ first rises through zero at 1.42 eV, but with an ε₂ of 19 that is too damped to count as a plasmon. The lowest zero that is sharp, or has little loss, is the plasmon at 14.40 eV.", "Up to 8 eV, the mean ε₂ of the transitions between bands has a local peak of 9.3 at 5.5 eV. For light polarised across c, the ε₂ of the transitions between bands is already over 1 at 0.3 eV, the lowest energy that is looked at, so no onset is given. A clear window, in which it stays under 1 just above the plasmon, is looked for only where the plasmon lies under 5 eV.", "At 633 nm, depending on the polarisation, it reflects 52% across c and 46% along c, a contrast of 7 points by the unrounded values.", "Between 0.5 and 5 eV, a small sphere of it in water absorbs with its most prominent peak at 1.37 eV, where its cross-section for each volume is 9.9 μm² per μm³ and ε is −2.1 + 9.9i for the polarisation that absorbs most. By 5 eV that cross-section has risen further, to 51. The sphere's plasmon needs ε₁ near −3.5 and a small ε₂.", "From 3.30 eV to 4.45 eV, ε₁ is negative for one polarisation and positive for another, and that is the widest of several such stretches. But to count as hyperbolic it has to be larger in size than ε₂ in both, and no such range is 0.05 eV wide. Within that stretch it comes nearest at 4.04 eV, where ε is −0.91 + 9.0i across c and 2.2 + 9.4i along c.", "The remaining notes are on the crystal's structure and ground state.", "Another structure of this formula, one built by analogy with a form of LaPt₂Ge₂, in space group P2_1/m, lies 15 meV per atom below the crystal."]}, "run_times": {"this_property": ["r²SCAN single point with independent-particle optics (10 atoms, 294 k-points, 147-point k-mesh for the optics, 187 bands, k·p interpolation between the k-points): 1.9 min on 4 vCPUs (AMD EPYC)."]}}